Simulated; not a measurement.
{"formula": "Ca2La3Si3O13", "space_group": "P6_3/m", "property": "refractive index and optical absorption", "method": {"name": "r²SCAN by independent particles, moved to HSE06's gap, without excitons, local fields, phonons or spin–orbit coupling", "program": "dft", "known_error": "We have no test on magnets, and in our tests on 54 other crystals with direct gaps over 1.2 eV, it missed the refractive index measured below the gap by 3% on average."}, "notes": ["The onsets share the error of HSE06's gap. We have no test on such magnets, and in our tests on 44 magnetic insulators of 3d metals HSE06 missed the measured gap by 0.7 eV on average.", "Coordinates of k are in the reciprocal axes of the conventional cell.", "The remaining notes are on the crystal's structure and ground state.", "Where the moments lie on non-metals, the gap in r²SCAN can be far narrower than a hybrid functional's.", "r²SCAN can choose the wrong magnetic order, or give one to a crystal that really has none."], "caution": "Some of these results are doubtful; see the notes after them.", "values": {"refractive_index_at_long_wavelengths": 1.93, "electronic_permittivity": 3.72, "refractive_index_at_589_nm": 1.99, "refractive_index_at_589_nm_by_polarisation": {"across c": 1.87, "along c": 2.21}, "birefringence_at_long_wavelengths": 0.074, "birefringence_at_589_nm": 0.336, "abbe_number": null, "onset_of_direct_absorption_at_1_per_μm_eV": 1.44, "onset_above_band_gap_eV": 0.0, "onset_of_direct_absorption_at_10_per_μm_eV": 2.13, "direct_absorption_at_589_nm_per_μm": 8.6, "efficiency_of_an_ideal_solar_cell_0.5_μm_thick_by_direct_absorption_percent": 31.8}, "structure": {"cell": {"a": 9.677, "c": 7.103}, "sites": [["Ca", "4f", "1/3", "2/3", 0.0023], ["La", "6h", 0.0144, 0.2669, 0.25], ["Si", "6h", 0.4008, 0.3701, 0.25], ["O", "2a", 0, 0, 0.25], ["O", "6h", 0.1598, 0.6674, 0.25], ["O", "6h", 0.5374, 0.1321, 0.25], ["O", "12i", 0.0876, 0.336, 0.5699]], "relaxed_in": "r²SCAN", "starting_structure": "a calculated one from the Alexandria database"}, "ground_state": {"method": "r²SCAN", "program": "dft", "energy_above_hull_meV_per_atom": 57, "magnetic_order": "ferromagnetic", "kind_of_order_is_decided_in_this_method": false}, "notes_on_the_results": {"notes": ["Every transition is moved up by 1.11 eV, which makes the least direct gap 1.44 eV, as in HSE06. That is also its band gap.", "The transition across r²SCAN's least direct gap, at a point near k = (0.33, 0.06, 0), is forbidden or nearly so: its Kane energy 2|p|²/m is under 0.01 eV. No transition at that point up to 3.0 eV higher has a mean Kane energy of 1 eV.", "Some polarisation reaches 1 per μm at 1.44 eV, and at 1.55 eV all of them do, a spread of 0.11 eV. By axis, it is first reached at 1.44 eV across c and 1.55 eV along c.", "Up to 8 eV, the mean ε₂, smoothed by 0.1 eV, has peaks of 1.7 at 1.6 eV, 1.8 at 2.2 eV and 1.8 at 7.4 eV.", "Light of 589 nm lies above the direct gap, so the index there is the real part of a complex one, which we haven't tested and which can change fast with the wavelength. The mean index doesn't rise from 656 nm to 486, where it is 1.89 and 1.57, so it has no Abbe number.", "Sunlight (AM1.5G) offers 31.3 mA/cm² above the band gap of 1.44 eV, of which a film 500 nm thick on a mirror, with no reflection at its front, absorbs 30.3. With only the radiative loss of a perfect absorber with that gap, a film's efficiency would be 31.8%. That is as uncertain as the absorption near the edge.", "The shift exceeds the gap that it corrects, so the strength of the absorption near the edge is uncertain. Where that absorption is strong, the index is uncertain too, even at long wavelengths. In a magnet one shift for all transitions is crude, and those within an ion's own shell, which colour many such crystals, are missing. r²SCAN misplaces the f levels of La, so the transitions from or to them are unreliable.", "The remaining notes are on the crystal's structure and ground state.", "The magnetic order is undecided, since the lowest states are too close to rank with confidence."]}, "run_times": {"this_property": ["HSE06 single point with band energies (42 atoms, 3×3×3 k-mesh, bands at 6 k-points, spin-polarised): 84 s on 32 vCPUs (AMD EPYC).", "r²SCAN single point with independent-particle optics (42 atoms, 96 k-points, 360 bands, k·p interpolation between the k-points, spin-polarised): 89 s on 16 vCPUs (AMD EPYC).", "r²SCAN single point with independent-particle optics (42 atoms, 96 k-points, 1 k-point for the optics, 140 empty bands, spin-polarised): 74 s on 16 vCPUs (AMD EPYC).", "Together these used 88 vCPU-minutes."]}}